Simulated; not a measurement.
{"material": "amorphous Zn₅₀In₂₉Ga₂₁ oxide", "nominal_atomic_percent": {"Ga": 9.33, "In": 12.89, "O": 55.56, "Zn": 22.22}, "how_its_cells_were_made": "The learned potential PET-MAD-S 1.6 cooled 6 melts of about 99 atoms (starting temperature 2900 to 3900 K) at 64 to 86 K/ps, with its pressure corrected to DFT's, to 45% of their starting temperature, and then to 300 K in a few ps. VASP, in r²SCAN+rVV10 without spin, then relaxed each glass's atoms and volume at 0 K. Springs kept the hot anions from pairing. So fast a quench leaves more disorder than a real glass has, and the composition may really crystallise or unmix.", "cell": "Number 1 of 6. One cell's values scatter about the glass's.", "atoms_in_the_cell": {"Ga": 9, "In": 13, "O": 55, "Zn": 22}, "structure": {"method": "A learned potential's quench, last relaxed in r²SCAN+rVV10 by our DFT code.", "cubic_cell_side_angstrom": 10.688, "positions_angstrom": {"Ga": [[5.25, 9.43, 8.63], [5.62, 6.29, 5.9], [3.27, 3.25, 6.17], [1.53, 3.99, 3.51], [7.57, 8.95, 1.56], [8.7, 5.47, 7.76], [3.62, 9.63, 5.7], [0.18, 6.82, 3.01], [8.12, 8.12, 4.52]], "In": [[9.24, 2.92, 1.73], [4.65, 7.32, 3.22], [4.29, 4.5, 1.07], [0.8, 5.92, 7.77], [9.49, 6.3, 10.6], [6.84, 3.8, 9.71], [5.56, 1.34, 6.77], [4.08, 2.12, 9.48], [7.46, 5.71, 2.75], [9.93, 2.87, 9.29], [0.35, 9.12, 5.7], [6.12, 3.02, 3.78], [3.83, 5.24, 8.58]], "O": [[0.56, 6.18, 1.25], [10.45, 3.37, 3.46], [5.2, 10.49, 5.39], [9.09, 6.7, 3.68], [5.3, 5.6, 10.11], [10.02, 5.11, 6.51], [2.99, 3.95, 10.06], [3.69, 6.52, 1.51], [4.37, 8.72, 10.06], [3.07, 1.0, 0.26], [8.61, 4.84, 1.27], [9.1, 8.11, 0.98], [10.27, 0.06, 0.36], [4.4, 9.34, 2.4], [6.86, 10.33, 0.62], [1.76, 0.63, 2.72], [9.67, 7.08, 8.47], [2.6, 3.62, 2.06], [7.65, 9.6, 3.39], [0.42, 8.61, 3.45], [3.77, 9.49, 7.52], [5.07, 3.07, 5.6], [10.05, 0.47, 5.13], [5.71, 4.64, 2.55], [6.49, 7.42, 1.79], [4.31, 5.77, 4.71], [0.93, 9.67, 7.94], [8.19, 2.27, 10.47], [0.12, 1.62, 7.95], [8.33, 3.51, 8.01], [1.47, 7.48, 6.51], [1.88, 8.93, 1.07], [5.09, 1.46, 2.85], [4.73, 6.77, 7.44], [6.8, 8.5, 8.52], [7.69, 4.29, 4.45], [0.03, 4.82, 9.47], [2.56, 4.77, 6.94], [9.03, 8.61, 5.97], [3.22, 8.3, 4.51], [3.34, 1.8, 7.41], [6.44, 7.36, 4.58], [0.25, 2.74, 0.52], [7.82, 5.64, 9.46], [1.25, 5.72, 4.03], [5.69, 0.59, 8.75], [5.47, 2.78, 0.34], [1.99, 10.53, 5.53], [7.07, 5.61, 6.82], [8.73, 10.55, 8.31], [5.31, 3.44, 8.27], [2.15, 2.81, 4.79], [7.77, 1.86, 2.77], [2.25, 6.71, 9.21], [7.5, 1.64, 5.89]], "Zn": [[1.0, 1.25, 4.42], [9.61, 4.56, 4.77], [1.77, 0.68, 7.37], [5.16, 7.32, 0.35], [2.37, 8.36, 8.2], [1.16, 1.02, 0.84], [6.43, 1.39, 1.31], [2.31, 9.38, 3.03], [10.67, 9.19, 1.39], [8.39, 0.69, 4.19], [3.3, 1.74, 2.27], [9.2, 1.11, 6.84], [5.58, 10.35, 3.51], [10.49, 10.47, 9.21], [2.16, 7.15, 0.44], [7.58, 0.44, 9.71], [2.6, 6.44, 5.35], [6.34, 6.66, 8.64], [3.61, 9.88, 0.67], [8.61, 8.63, 7.89], [7.24, 3.64, 6.35], [1.33, 4.34, 0.34]]}}, "density": {"method": "The volume that VASP's r²SCAN+rVV10 gave after the learned potential's quench.", "known_error": "It was 4% from the measured density (root mean square) in 45 oxide glasses and dense films.", "g_per_cm3": 6.04}, "thermal_conductivity": {"method": "Calculated by the harmonic theory of Allen and Feldman, in r²SCAN+rVV10 without spin, by our plane-wave PAW DFT code. That relaxed the cell's atoms again at its volume, to 0.003 eV/Å, and found its force constants by perturbation theory, at 500 eV and Γ. They were interpolated to 4×4×4 wavevectors, with the long-ranged forces of the Born charges. A mode's diffusivity sums its couplings to the others by the heat flux, and we gave that sum's delta function a Gaussian's standard deviation of 0.97 meV, which is four spacings of the lower half of the modes. The modes have Bose–Einstein statistics, and the structure is frozen at every temperature. Anharmonicity, the long free paths of sound waves, any electrons' heat and a film's interfaces are left out.", "known_error": "It usually reads low, and it failed its check on films. For about 55 bulk oxide glasses at room temperature, it gave a median 0.8 of the measured value, and 0.65 to 1.1 for eight in ten. About a quarter of those were measured as diffusivities, which we multiplied by our own heat capacities. For 19 oxide and nitride films the median was 0.8 too, but that range was 0.5 to 1.6, and it predicted the changes between one laboratory's films no better than assuming none. In–Zn and In–Ga–Zn oxides read 0.45 to 0.75, and no oxide of Hf or Zr could be checked. Other temperatures are nearly unchecked, and the cold values can be much lower still, as Si₃N₄'s was at 100 K.", "at_300_k_w_per_m_k": 0.81, "along_x_y_and_z_at_300_k_w_per_m_k": [0.855, 0.741, 0.833], "by_temperature_w_per_m_k": {"100 K": 0.477, "150 K": 0.615, "200 K": 0.706, "250 K": 0.768, "300 K": 0.81, "400 K": 0.86, "500 K": 0.887, "600 K": 0.903}}, "dielectric_response": {"method": "Perturbation theory in r²SCAN+rVV10 by our DFT code, on a shifted 2×2×2 mesh, with the ions' part from the harmonic modes at Γ. One soft mode can dominate that part in a cell.", "known_error": "These weren't themselves checked against measurements. In 356 oxide cells both constants were a median 2% above those of a method in VASP, whose static constant erred by about 25% against measured oxides. That one was 1.6 to 1.8 times too high for five of nine films with much La or Zr, and only 0.4 to 0.6 of the four highest measured constants, those of Nb₂O₅, SrTa₂O₆, LaLuO₃ and a bismuth borate.", "electronic_dielectric_constant": 4.21, "static_dielectric_constant": 14.8, "mean_born_charges_e": {"Ga": 2.88, "In": 3.22, "O": -2.09, "Zn": 2.13}}, "run_times": ["r²SCAN+rVV10 relaxation, perturbation theory with a field and Allen–Feldman sums in our DFT code (99 atoms): 531 s on 16 vCPUs (AMD EPYC)."]}